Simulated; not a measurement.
{"formula": "Ba2Pd3ZnSb4", "space_group": "P-4m2", "property": "electric field gradients and quadrupole couplings", "method": {"name": "r²SCAN+rVV10", "program": "our DFT code", "known_error": "In our tests on 74 crystals, 83 quadrupole couplings of various elements lay typically 10% from the measured ones, and within 25% four times in five, though small ones can be far off."}, "notes": ["The gradients are for atoms at rest. Vzz is the tensor's principal value of largest size. A coupling is the size of eQVzz/h, for the isotope's tabulated quadrupole moment Q (Stone, IAEA, INDC(NDS)-0833, 2021). A site's number counts its element's sites in the structure's order.", "Spin–orbit coupling is left out, which can move the gradients at and beside Sb. In our tests it moved some heavy elements' by next to nothing, and Bi's in Bi₂Se₃ by over half."], "caution": "Some of these results are doubtful; see the notes after them.", "values": {"sites": {"Ba": {"Vzz_1e21_V_per_m2": -3.32, "asymmetry": 0.87, "isotope": "137Ba", "quadrupole_coupling_size_MHz": 18.9, "highest_NQR_line_MHz": 10.6}, "Pd1": {"Vzz_1e21_V_per_m2": -1.57, "asymmetry": 0.0, "isotope": "105Pd", "quadrupole_coupling_size_MHz": 25.1, "highest_NQR_line_MHz": 7.54}, "Pd2": {"Vzz_1e21_V_per_m2": -2.87, "asymmetry": 0.04, "isotope": "105Pd", "quadrupole_coupling_size_MHz": 45.7, "highest_NQR_line_MHz": 13.7}, "Zn": {"Vzz_1e21_V_per_m2": -0.96, "asymmetry": 0.0, "isotope": "67Zn", "quadrupole_coupling_size_MHz": 2.83, "highest_NQR_line_MHz": 0.849}, "Sb1": {"Vzz_1e21_V_per_m2": -23.4, "asymmetry": 0.0, "Vzz_axis": "along c", "isotope": "121Sb", "quadrupole_coupling_size_MHz": 307, "highest_NQR_line_MHz": 92.0}, "Sb2": {"Vzz_1e21_V_per_m2": -24.0, "asymmetry": 0.0, "Vzz_axis": "along c", "isotope": "121Sb", "quadrupole_coupling_size_MHz": 315, "highest_NQR_line_MHz": 94.6}, "Sb3": {"Vzz_1e21_V_per_m2": -5.53, "asymmetry": 0.97, "isotope": "121Sb", "quadrupole_coupling_size_MHz": 72.6, "highest_NQR_line_MHz": 19.3}}}, "structure": {"cell": {"a": 4.726, "c": 10.918}, "sites": [["Ba", "2g", 0, 0.5, 0.2475], ["Pd", "1a", 0, 0, 0], ["Pd", "2g", 0, 0.5, 0.6213], ["Zn", "1b", 0.5, 0.5, 0], ["Sb", "1c", 0.5, 0.5, 0.5], ["Sb", "1d", 0, 0, 0.5], ["Sb", "2g", 0, 0.5, 0.869]], "relaxed_in": "r²SCAN+rVV10", "starting_structure": "a calculated one from the Alexandria database"}, "ground_state": {"method": "r²SCAN+rVV10", "program": "our DFT code", "energy_above_hull_meV_per_atom": 32, "magnetic_order": "none"}, "notes_on_the_results": {"notes": ["By Löwdin's projections, Sb1's p orbital along the axis of Vzz holds 1.28 electrons, and the two across it 1.05 each on average; Sb2's p orbital along the axis of Vzz holds 1.27 electrons, and the two across it 1.03 each on average; Sb3's p orbital along the axis of Vzz holds 1.26 electrons, and the two across it 1.28 each on average. These counts move charge from anions to cations, so they compare only between sites with like neighbours, and to about 0.03 electron. In our tests such counts followed large changes of a gradient, but not always those of about 10%.", "The gradient at Pd1 and Pd2 is what is left of large parts that cancel. In our repeats of gradients over 0.3 × 10²¹ V/m² that passed our other checks, our DFT code's and VASP's sizes differed by over a quarter at 3 of 36 sites of Pd and 12 of 55 of Pt.", "At Ba, Pd1, Pd2 and Zn, a coarser mesh of k-points may change the gradient by up to a quarter, or by 0.04 × 10²¹ V/m² where it is small.", "Where the asymmetry is near 1, Vzz's sign and axis say little."]}, "run_times": {"this_property": ["Our DFT code, r²SCAN+rVV10 single point with electric field gradients, 2 runs (10 atoms): 26 s (768 k-points) and 39 s (1,620 k-points) on 16 vCPUs (AMD EPYC).", "Our DFT code, r²SCAN+rVV10 single point (10 atoms, 384 k-points): 54 s on 4 vCPUs (AMD EPYC).", "Together these used 21 vCPU-minutes."]}}